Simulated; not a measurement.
{"formula": "CuSnF5", "space_group": "C2/c", "property": "phonon spectrum", "method": {"name": "harmonic phonons by finite displacements in r²SCAN", "program": "Our DFT code for the forces and phonopy 4.13 for the interpolation, with our own scripts for the force constants and sums", "known_error": "In our tests of r²SCAN, 11 of 136 crystals with a measured structure had an imaginary mode, and in 7 crystals whose lowest mode was at 20i to 73i cm⁻¹, VASP's lay within 9 cm⁻¹ of it."}, "notes": ["The electrons are smeared by 0.15 eV, which weakens any anomaly that comes from the Fermi surface.", "The zone's boundary is listed only where a wave doubles the cell.", "The k-points can move a metal's low modes far: in our tests a denser mesh raised one by half in one metal, and made a large imaginary one real in another.", "A negative frequency is an imaginary one.", "Wavevectors q are in the reciprocal axes of the conventional cell.", "The values leave out spin–orbit coupling.", "The remaining notes are on the crystal's structure and ground state.", "r²SCAN puts Cu's and Ag's filled d levels too high, so such a compound's gap is typically 1 to 2 eV too narrow, and can close."], "caution": "Some of these results are doubtful; see the notes after them.", "values": {"has_imaginary_modes": null, "highest_frequency_cm-1": 584, "optical_frequencies_at_gamma_cm-1": [16, 47, 55, 76, 78, 82, 92, 93, 105, 115, 116, 117, 134, 141, 142, 154, 159, 166, 193, 198, 199, 203, 213, 225, 239, 243, 259, 293, 293, 448, 456, 477, 482, 503, 522, 541, 547, 568, 570], "frequencies_at_zone_boundary_cm-1": {"q = (1/2, 1/2, 0)": [-9, 20, 42, 48, 49, 56, 61, 78, 83, 90, 99, 105, 116, 121, 124, 127, 136, 150, 158, 161, 164, 190, 192, 201, 207, 223, 234, 240, 245, 255, 295, 300, 447, 459, 467, 477, 504, 521, 539, 562, 567, 584], "q = (0, 0, 1/2)": [15, 15, 49, 49, 63, 63, 70, 70, 82, 82, 103, 103, 108, 108, 122, 122, 134, 134, 177, 177, 188, 188, 202, 202, 212, 212, 231, 231, 250, 250, 278, 278, 458, 458, 473, 473, 507, 507, 547, 547, 570, 570], "q = (1, 0, 1/2)": [26, 26, 50, 50, 61, 61, 79, 79, 82, 82, 111, 111, 113, 113, 126, 126, 141, 141, 168, 168, 179, 179, 204, 204, 214, 214, 225, 225, 257, 257, 291, 291, 464, 464, 472, 472, 522, 522, 555, 555, 567, 567], "q = (1/2, 1/2, 1/2)": [29, 38, 40, 49, 63, 66, 74, 75, 77, 93, 97, 99, 113, 116, 127, 130, 139, 146, 169, 170, 178, 181, 201, 202, 204, 219, 230, 238, 252, 257, 278, 288, 460, 460, 466, 470, 503, 514, 551, 558, 573, 577], "q = (1, 0, 0)": [32, 43, 46, 47, 53, 61, 66, 84, 84, 87, 92, 99, 113, 117, 122, 126, 148, 151, 155, 161, 174, 184, 187, 208, 212, 214, 221, 245, 247, 251, 297, 317, 446, 460, 478, 482, 524, 526, 550, 552, 564, 572]}, "dispersion_cm-1": {"(ζ, 0, 0)": {"ζ = 0": [0, 0, 0, 16, 47, 55, 76, 78, 82, 93, 93, 105, 115, 116, 117, 134, 141, 142, 154, 159, 166, 193, 198, 199, 203, 213, 225, 239, 243, 259, 293, 293, 448, 456, 477, 482, 503, 522, 541, 547, 568, 570], "ζ = 1/2*": [-11, 27, 27, 38, 52, 55, 75, 78, 84, 89, 95, 105, 116, 117, 121, 132, 133, 150, 156, 160, 166, 192, 192, 203, 209, 212, 236, 236, 249, 256, 294, 299, 447, 464, 478, 481, 501, 517, 551, 559, 567, 567], "ζ = 1": [32, 43, 46, 47, 53, 61, 66, 84, 84, 87, 92, 99, 113, 117, 122, 126, 148, 151, 155, 161, 174, 184, 187, 208, 212, 214, 221, 245, 247, 251, 297, 317, 446, 460, 478, 482, 524, 526, 550, 552, 564, 572]}, "(0, ζ, 0)": {"ζ = 0": [0, 0, 0, 16, 47, 55, 76, 78, 82, 93, 93, 105, 115, 116, 117, 134, 141, 142, 154, 159, 166, 193, 198, 199, 203, 213, 225, 239, 243, 259, 293, 293, 448, 456, 477, 482, 503, 522, 541, 547, 568, 570], "ζ = 1/4*": [-9, 8, 24, 25, 47, 64, 73, 73, 84, 90, 94, 108, 115, 118, 118, 135, 139, 144, 156, 158, 167, 195, 196, 198, 204, 214, 227, 240, 242, 257, 294, 297, 448, 459, 474, 478, 494, 523, 547, 554, 570, 571], "ζ = 1/2*": [10, 23, 29, 43, 56, 66, 68, 76, 83, 90, 93, 108, 117, 118, 119, 133, 140, 149, 154, 161, 170, 189, 191, 205, 206, 213, 228, 240, 244, 254, 296, 306, 448, 462, 468, 478, 492, 524, 554, 561, 569, 573], "ζ = 1": [32, 43, 46, 47, 53, 61, 66, 84, 84, 87, 92, 99, 113, 117, 122, 126, 148, 151, 155, 161, 174, 184, 187, 208, 212, 214, 221, 245, 247, 251, 297, 317, 446, 460, 478, 482, 524, 526, 550, 552, 564, 572]}, "(0, 0, ζ)": {"ζ = 0": [0, 0, 0, 16, 47, 55, 76, 78, 82, 93, 93, 105, 115, 116, 117, 134, 141, 142, 154, 159, 166, 193, 198, 199, 203, 213, 225, 239, 243, 259, 293, 293, 448, 456, 477, 482, 503, 522, 541, 547, 568, 570], "ζ = 1/8*": [-4, 15, 22, 24, 44, 56, 77, 77, 83, 91, 95, 105, 112, 114, 118, 133, 136, 149, 153, 164, 168, 191, 195, 203, 205, 212, 225, 238, 242, 261, 290, 292, 449, 456, 476, 481, 504, 520, 542, 547, 568, 570], "ζ = 1/4*": [2, 26, 33, 38, 45, 57, 75, 77, 83, 89, 97, 104, 108, 112, 118, 129, 131, 149, 162, 172, 177, 186, 194, 204, 209, 210, 227, 236, 242, 265, 280, 289, 452, 458, 474, 478, 504, 516, 544, 548, 568, 571], "ζ = 1/2": [15, 15, 49, 49, 63, 63, 70, 70, 82, 82, 103, 103, 108, 108, 122, 122, 134, 134, 177, 177, 188, 188, 202, 202, 212, 212, 231, 231, 250, 250, 278, 278, 458, 458, 473, 473, 507, 507, 547, 547, 570, 570]}}, "density_of_states": {"bin_width_cm-1": 40, "percent_of_modes": [6, 13, 14, 11, 11, 12, 6, 4, 0, 0, 0, 9, 4, 5, 6], "percent_imaginary": 0.5}, "mean_frequency_cm-1": null, "zero_point_energy_meV_per_atom": null, "vibrational_entropy_J_per_K_mol_atoms": null, "isochoric_heat_capacity_J_per_K_mol_atoms": null}, "structure": {"cell": {"a": 8.682, "b": 6.69, "c": 8.032, "beta": 117.47}, "sites": [["Cu", "4e", 0, 0.503, 0.25], ["Sn", "4a", 0, 0, 0], ["F", "4e", 0, 0.9272, 0.25], ["F", "8f", 0.0408, 0.2813, 0.4671], ["F", "8f", 0.2479, 0.4447, 0.8627]], "relaxed_in": "r²SCAN", "starting_structure": "a calculated one from the Alexandria database"}, "ground_state": {"method": "r²SCAN", "program": "our DFT code", "energy_above_hull_meV_per_atom": 95, "magnetic_order": "none"}, "notes_on_the_results": {"notes": ["The force constants are from frozen waves at 6 distinct wavevectors, on a superlattice that is at least 10 Å across. The softest waves were calculated again with more k-points. One more wave was calculated, where the interpolation was imaginary. 3 further waves were calculated apart, and the interpolation doesn't use them.", "It isn't settled whether any mode is imaginary. The lowest calculated mode is 17i cm⁻¹ at q = (3/5, 1/5, −1/5). That mode's stiffness is within the calculation's noise of zero. It has 76% of its kinetic energy on F, 13% on Sn and 12% on Cu. F moves furthest.", "The sums over the modes don't count as values, since they need every mode to be real, which is in doubt. With every imaginary mode, which is 0.5% of all, taken as a real one of the same size, the sums over the zone give a mean frequency of 232 cm⁻¹, a zero-point energy of 43.1 meV per atom, and at 298 K an entropy of 32.1 and a heat capacity of 21.7 J/(K·mol of atoms). The lowest gap in the spectrum runs from 317 to 446 cm⁻¹.", "It's calculated as a metal, without LO–TO splitting, so if the real crystal has a gap, the top of each band of modes may be too low.", "The dispersion's lines are in the reciprocal axes of the conventional cell, and run from Γ up to the wave that doubles the primitive cell. A point with * is interpolated, which is least sure for the lowest branches, and can make a real mode imaginary. Here the interpolation may well make the lowest modes too soft."]}, "run_times": {"this_property": ["Our DFT code, r²SCAN single point, 259 runs: from 16 s (14 atoms, 256 k-points) to 2.8 min (112 atoms, 24 k-points) on 16 vCPUs (AMD EPYC), summing to 4.9 h.", "phonopy, phonon spectrum and thermal properties from given force constants (14 atoms): 2 s on 4 vCPUs (AMD EPYC).", "phonopy, phonon density of states from given force constants (14 atoms): 2 s on 4 vCPUs (AMD EPYC).", "phonopy, phonon dispersion from given force constants (14 atoms): 1 s on 4 vCPUs (AMD EPYC).", "Together these used 79 vCPU-hours."]}}